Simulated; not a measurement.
{"material": "amorphous SiO₂/largely crystalline HfO₂ with an oxide layer of 50% Lu and 50% Ti", "family": "dipole layers between amorphous silica and largely crystalline hafnia", "design": {"dopant": "Lu", "codopant": "Ti", "share": 50}, "added_cations_1e14_per_cm2": {"Lu": 3.63, "Ti": 3.63}, "method": "Learned potentials made this structure. NEP89 quenched the two films, and PET-MAD relaxed them, and then, with every mass set to 25 u, melted the middle of the stack at 5000 K, held it at 3200 K for 4.5 ps, cooled it to 1400 K in 9 ps and then to 100 K, and relaxed it. r²SCAN at 500 eV (PAW, Γ point, dipole correction) then relaxed it for up to 12 steps, towards 0.12 eV/Å. Atoms tagged 0 stayed where the potentials put them, and those tagged 2 moved as one body. The undoped stacks' and crystalline oxides' values were calculated beforehand in the DFT code, with the same PAW files. A threshold shift is the vacuum step of a blank, which is the same stack with a layer of HfO₂, less this stack's.", "check_against_measurements": "This method missed its check: for six elements, differences between mean shifts were 0.32 V off, where 0.25 was allowed and predicting no change gives 0.44. That supports a large change's direction, and not its size. The other quantities are unchecked. No measured shift was compared for Lu. Measured with Ti alone, in other stacks: about +0.25 V for 1 nm of its oxide (Maeng et al., Applied Physics Letters 96, 082905, 2010).", "limits": "There is no silicon channel, gate metal or fixed charge, and the layer was put at the interface by hand. The potentials have no explicit long-range electrostatics. PET-MAD's energies favour large dipoles more than r²SCAN's do, so it probably exaggerates differences between layers. The slab's free faces can set its gap. The melt's height is fixed by an assumed volume for each oxide, which the added thickness mostly repeats.", "note": "This is one small glass. Its step scatters from glass to glass by 0.6 to 1.2 V, depending on the layer, so only the mean of many is a prediction. A state's shares are as the DFT code divides it among the atoms, and another division would give other shares.", "zero_of_the_shifts": "The blank only adds HfO₂ to HfO₂, which should shift nothing, yet its vacuum step lies 0.26 ± 0.05 V from that of the stack with no layer, for an unknown cause. So the zero of these shifts is unsure by about that much, and those from the blank were mostly more negative than the measured ones. This layer's mean shift is negative from the blank and positive from the stack with no layer, so the calculation doesn't show which way it moves a threshold.", "threshold_shift_of_all_cells_V": {"mean": -0.128, "standard_error": 0.069, "cells": 127, "mean_from_the_stack_with_no_layer": 0.135}, "r2SCAN": {"vacuum_step_hafnia_less_silica_eV": -2.191, "slab_gap_eV": 3.416, "highest_filled_state_shares": {"O": 0.94, "Si": 0.01, "Hf": 0.02, "Ti": 0.02, "Lu": 0.02}, "lowest_empty_state_shares": {"O": 0.2, "Si": 0.01, "Hf": 0.02, "Ti": 0.77, "Lu": 0.01}, "threshold_shift_V": 0.516, "largest_force_left_eV_per_angstrom": 0.4, "dopants": {"Lu": {"effective_coordination_number": 4.84, "oxygen_bond_angstrom": 2.153, "share_of_its_oxygens_on_Si": 0.32, "share_of_its_oxygens_on_Hf": 0.68}, "Ti": {"effective_coordination_number": 4.75, "oxygen_bond_angstrom": 1.905, "share_of_its_oxygens_on_Si": 0.16, "share_of_its_oxygens_on_Hf": 0.84}}, "Si_O_Si_bridges": 43, "oxygens_on_one_Si": 10, "O_O_bonds": 0}, "structure_from_the_learned_potentials": {"cell_angstrom": [10.5, 10.5, 29.0], "elements": "O O O Si O O O Si Si Si O O O O Si O O O O O O O O O O Si Si O O O Si Si O Si O O Si O O O Si Si Si O Si O O Si O O O O O O O O Si O Si O O Si Si O Si O Si Si O Si O O O Hf O O Hf O O Hf O O O Hf O O Hf Hf Hf O O Hf Hf O O O Hf Hf O O O O O O O Hf O Hf Hf Hf O O O O O O O Hf O O Hf O O Hf O Hf O O O Hf Hf O Hf O O O O O O O O Hf Hf O O Ti Ti O Ti Lu O Lu O O O O O Ti O O O O Lu O Lu O", "tags": "1001110110101101100000101001101011100010000010100111001000101100001101112212211111121222211122112122221221111212122211112211211111112121122221211111111111111111111111", "positions_angstrom": [[4.377, 8.125, 17.709], [8.244, 7.063, 5.145], [1.873, 1.411, 6.964], [3.5, 6.383, 11.282], [3.716, 7.969, 11.492], [2.356, 6.309, 10.138], [1.326, 9.439, 7.233], [6.493, 6.193, 10.668], [9.857, 2.647, 9.637], [7.905, 9.722, 8.44], [8.62, 0.717, 12.862], [9.821, 8.393, 6.423], [4.918, 5.798, 10.711], [1.381, 3.596, 12.632], [4.308, 3.884, 6.353], [6.192, 2.763, 15.659], [5.306, 3.286, 10.339], [9.495, 9.501, 8.77], [7.973, 9.884, 5.23], [5.726, 4.216, 5.63], [7.394, 2.097, 5.497], [3.8, 10.243, 7.458], [8.573, 8.161, 14.541], [7.485, 3.846, 7.547], [6.474, 7.785, 10.539], [7.238, 3.66, 5.934], [0.405, 1.994, 6.713], [0.733, 2.338, 10.491], [5.158, 3.603, 13.07], [1.698, 5.361, 7.7], [2.026, 9.307, 13.548], [2.68, 9.256, 8.081], [2.744, 3.867, 10.112], [7.861, 4.805, 13.225], [8.642, 2.0, 10.511], [7.784, 0.582, 7.56], [1.443, 4.853, 6.17], [3.001, 4.612, 5.659], [3.053, 5.757, 12.661], [8.394, 4.509, 5.155], [8.338, 4.94, 8.404], [3.43, 1.327, 7.354], [1.965, 6.646, 8.639], [0.536, 7.417, 8.696], [6.194, 9.323, 10.896], [4.382, 4.26, 7.957], [9.425, 4.21, 9.398], [0.031, 8.687, 7.826], [7.431, 8.528, 7.402], [2.374, 9.584, 9.661], [4.773, 10.007, 10.484], [3.405, 2.202, 11.861], [0.649, 3.451, 6.077], [0.347, 5.81, 5.366], [7.216, 10.028, 9.856], [4.195, 2.248, 6.266], [9.213, 5.822, 5.681], [9.158, 5.789, 7.308], [5.067, 2.625, 11.815], [9.852, 1.128, 5.833], [6.256, 9.387, 12.514], [2.024, 2.954, 11.259], [8.248, 0.815, 6.006], [3.086, 7.684, 8.021], [8.273, 8.459, 5.986], [10.147, 2.132, 8.109], [3.34, 9.438, 10.951], [4.085, 3.413, 9.3], [3.798, 1.894, 8.826], [7.911, 1.837, 11.983], [2.722, 10.103, 12.291], [7.275, 5.707, 9.336], [9.168, 1.044, 21.579], [5.244, 9.88, 22.28], [9.478, 5.101, 13.534], [3.97, 2.738, 23.478], [5.443, 6.201, 21.967], [7.354, 9.542, 19.791], [9.558, 7.863, 21.114], [2.107, 4.084, 19.834], [3.151, 2.503, 19.414], [7.074, 5.27, 14.609], [4.514, 0.412, 17.594], [2.864, 7.764, 23.224], [1.988, 2.854, 15.068], [1.076, 4.414, 21.784], [5.337, 2.668, 21.937], [7.798, 1.001, 23.115], [0.406, 6.41, 21.767], [10.05, 10.362, 16.477], [6.27, 2.657, 19.826], [7.624, 1.119, 19.59], [2.624, 4.417, 23.087], [3.425, 9.718, 23.672], [9.034, 3.874, 21.265], [7.21, 6.895, 20.982], [0.005, 2.612, 22.044], [3.549, 7.25, 16.085], [6.043, 8.149, 22.769], [6.892, 5.988, 23.465], [3.83, 4.321, 21.442], [6.358, 4.386, 21.56], [6.75, 10.324, 15.336], [8.758, 9.522, 23.078], [1.169, 8.359, 22.314], [7.47, 7.0, 15.813], [0.581, 2.746, 20.096], [1.08, 1.259, 15.822], [6.208, 4.63, 19.098], [8.019, 7.623, 22.639], [9.98, 10.174, 19.567], [9.166, 2.671, 23.597], [2.686, 6.265, 17.855], [1.493, 2.747, 23.649], [1.594, 6.172, 23.528], [1.148, 0.755, 22.109], [2.176, 9.192, 19.3], [5.943, 9.425, 18.289], [4.986, 3.86, 17.726], [7.312, 8.132, 17.519], [10.255, 9.851, 21.516], [3.897, 7.791, 21.566], [5.541, 7.803, 15.291], [3.284, 0.536, 19.12], [6.181, 0.058, 23.855], [5.246, 9.462, 14.179], [4.724, 9.643, 19.932], [4.448, 0.672, 14.905], [4.125, 5.366, 15.49], [3.374, 7.472, 19.453], [0.49, 9.504, 18.037], [10.006, 2.353, 15.078], [7.93, 4.314, 22.963], [3.302, 8.662, 14.423], [6.461, 0.94, 21.551], [1.924, 6.255, 20.348], [8.27, 5.192, 19.122], [6.691, 2.753, 23.445], [9.322, 6.047, 22.975], [3.847, 0.942, 21.601], [4.049, 6.029, 23.486], [0.651, 6.168, 17.167], [2.723, 1.137, 23.248], [1.786, 0.643, 17.647], [0.966, 5.19, 15.237], [5.666, 1.144, 16.159], [5.643, 4.445, 16.149], [9.345, 6.349, 16.284], [9.516, 3.822, 19.362], [8.365, 7.497, 19.273], [1.29, 10.47, 14.407], [10.37, 6.942, 14.301], [0.554, 4.595, 18.498], [10.39, 7.597, 18.418], [6.911, 0.673, 17.808], [7.302, 5.714, 11.995], [1.487, 7.712, 16.091], [0.354, 3.731, 14.263], [6.28, 1.531, 11.866], [4.992, 6.1, 19.802], [8.826, 2.41, 18.637], [0.96, 8.218, 13.119], [8.785, 10.275, 14.672], [7.958, 3.266, 12.774], [3.333, 4.124, 13.859], [6.632, 5.583, 17.195]]}, "structure_after_r2SCAN": {"cell_angstrom": [10.5, 10.5, 29.0], "elements": "O O O Si O O O Si Si Si O O O O Si O O O O O O O O O O Si Si O O O Si Si O Si O O Si O O O Si Si Si O Si O O Si O O O O O O O O Si O Si O O Si Si O Si O Si Si O Si O O O Hf O O Hf O O Hf O O O Hf O O Hf Hf Hf O O Hf Hf O O O Hf Hf O O O O O O O Hf O Hf Hf Hf O O O O O O O Hf O O Hf O O Hf O Hf O O O Hf Hf O Hf O O O O O O O O Hf Hf O O Ti Ti O Ti Lu O Lu O O O O O Ti O O O O Lu O Lu O", "tags": "1001110110101101100000101001101011100010000010100111001000101100001101112212211111121222211122112122221221111212122211112211211111112121122221211111111111111111111111", "positions_angstrom": [[4.63, 8.09, 17.4], [8.244, 7.063, 5.145], [1.873, 1.411, 6.964], [3.518, 6.496, 11.253], [3.727, 8.082, 11.42], [2.355, 6.326, 10.144], [1.326, 9.439, 7.233], [6.476, 6.31, 10.526], [9.861, 2.647, 9.615], [7.905, 9.722, 8.44], [8.676, 0.853, 12.824], [9.821, 8.393, 6.423], [4.928, 5.86, 10.729], [1.379, 3.667, 12.575], [4.308, 3.884, 6.353], [6.922, 2.664, 15.075], [5.3, 3.351, 10.374], [9.495, 9.501, 8.77], [7.973, 9.884, 5.23], [5.726, 4.216, 5.63], [7.394, 2.097, 5.497], [3.8, 10.243, 7.458], [8.599, 8.202, 14.248], [7.485, 3.846, 7.547], [6.374, 7.885, 10.342], [7.238, 3.66, 5.934], [0.405, 1.994, 6.713], [0.736, 2.361, 10.49], [5.232, 3.695, 13.16], [1.698, 5.361, 7.7], [2.189, 9.66, 13.595], [2.68, 9.256, 8.081], [2.743, 3.88, 10.07], [8.072, 4.934, 12.872], [8.645, 1.924, 10.396], [7.784, 0.582, 7.56], [1.443, 4.853, 6.17], [3.001, 4.612, 5.659], [3.049, 5.931, 12.652], [8.394, 4.509, 5.155], [8.338, 4.94, 8.404], [3.43, 1.327, 7.354], [1.965, 6.646, 8.639], [0.536, 7.417, 8.696], [6.193, 9.405, 10.819], [4.382, 4.26, 7.957], [9.401, 4.217, 9.426], [0.031, 8.687, 7.826], [7.431, 8.528, 7.402], [2.37, 9.639, 9.644], [4.795, 10.127, 10.416], [3.438, 2.37, 11.939], [0.649, 3.451, 6.077], [0.347, 5.81, 5.366], [7.262, 10.103, 9.853], [4.195, 2.248, 6.266], [9.213, 5.822, 5.681], [9.158, 5.789, 7.308], [5.112, 2.724, 11.873], [9.852, 1.128, 5.833], [6.334, 9.449, 12.423], [2.031, 2.997, 11.229], [8.248, 0.815, 6.006], [3.086, 7.684, 8.021], [8.273, 8.459, 5.986], [10.147, 2.132, 8.109], [3.373, 9.557, 10.902], [4.099, 3.409, 9.296], [3.798, 1.894, 8.826], [7.944, 1.89, 11.876], [2.824, 10.29, 12.224], [7.226, 5.761, 9.217], [9.42, 1.009, 21.204], [5.497, 9.845, 21.905], [9.654, 5.241, 13.197], [4.223, 2.703, 23.102], [5.696, 6.166, 21.592], [7.662, 9.529, 19.393], [9.789, 7.822, 20.772], [2.349, 4.098, 19.44], [3.488, 2.583, 19.021], [7.298, 5.315, 14.266], [4.714, 0.401, 17.339], [3.116, 7.728, 22.849], [1.951, 3.163, 15.14], [1.328, 4.379, 21.409], [5.59, 2.632, 21.562], [8.05, 0.966, 22.74], [0.659, 6.375, 21.392], [10.266, 10.388, 16.209], [6.569, 2.619, 19.458], [7.953, 1.072, 19.281], [2.876, 4.382, 22.712], [3.677, 9.683, 23.297], [9.284, 3.849, 20.883], [7.431, 6.868, 20.62], [0.258, 2.577, 21.669], [3.802, 7.236, 15.808], [6.296, 8.114, 22.394], [7.145, 5.953, 23.089], [4.082, 4.286, 21.066], [6.611, 4.351, 21.185], [6.852, 10.24, 15.361], [9.01, 9.487, 22.702], [1.422, 8.323, 21.939], [7.581, 7.011, 15.525], [0.856, 2.744, 19.716], [1.084, 1.499, 15.854], [6.357, 4.446, 18.514], [8.271, 7.587, 22.264], [10.303, 10.098, 19.226], [9.419, 2.636, 23.222], [2.933, 6.155, 17.528], [1.745, 2.712, 23.274], [1.847, 6.137, 23.153], [1.4, 0.72, 21.734], [2.498, 9.149, 18.956], [6.178, 9.481, 17.914], [5.495, 3.279, 16.97], [7.435, 8.024, 17.233], [10.508, 9.816, 21.14], [4.15, 7.756, 21.19], [5.675, 7.802, 14.995], [3.539, 0.556, 18.858], [6.434, 0.023, 23.48], [5.386, 9.642, 14.105], [5.042, 9.624, 19.614], [4.783, 0.978, 14.715], [4.391, 5.335, 15.246], [3.657, 7.412, 19.102], [0.869, 9.403, 17.652], [10.025, 2.607, 14.998], [8.182, 4.279, 22.587], [3.44, 8.863, 14.355], [6.713, 0.904, 21.175], [2.181, 6.227, 20.003], [8.349, 5.067, 18.698], [6.944, 2.718, 23.07], [9.575, 6.012, 22.6], [4.1, 0.906, 21.226], [4.301, 5.994, 23.111], [0.872, 6.248, 16.878], [2.976, 1.102, 22.873], [1.951, 0.728, 17.51], [1.223, 5.543, 14.9], [5.957, 1.453, 16.021], [6.028, 4.265, 15.415], [9.536, 6.453, 15.958], [9.713, 3.814, 18.98], [8.557, 7.47, 18.937], [1.77, 10.955, 14.433], [10.43, 7.107, 13.986], [0.724, 4.629, 18.138], [10.566, 7.561, 18.18], [7.149, 0.761, 17.544], [7.432, 5.92, 11.775], [1.759, 8.005, 16.209], [0.414, 3.913, 14.186], [6.306, 1.617, 11.889], [5.224, 5.942, 19.349], [9.181, 2.327, 18.27], [0.952, 8.734, 13.292], [8.841, 10.285, 14.556], [8.056, 3.414, 12.43], [3.289, 4.232, 13.78], [6.725, 5.416, 16.704]]}, "run_times": ["melt and quench of 2 cells with the learned potential PET-MAD, 64 runs (166 atoms): 2,174 to 5,168 s each on 4 vCPUs (AMD EPYC, Intel Xeon).", "r²SCAN relaxation, 128 runs (166 atoms): 127 to 1,199 s each on 16 vCPUs (AMD EPYC, Intel Xeon).", "HSE06 single point, 3 runs (166 atoms): 508 to 997 s each on 16 vCPUs (AMD EPYC, Intel Xeon)."]}